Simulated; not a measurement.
{"formula": "AgRhF4", "space_group": "Cmmm", "property": "effective masses", "method": {"name": "r²SCAN without spin–orbit coupling or phonons, as the bare bands' conductivity masses, averaged over each edge's carriers at 300 K", "program": "The DFT code and BoltzTraP2 26.3.1"}, "notes": ["A carrier's mass is the harmonic mean over directions.", "The distance to the next band is the least at one k-point, among the states within 0.1 eV of the edge.", "Values are capped at 50 mₑ. A heavier mass is only rough, and the interpolation's noise can make it far too light.", "Coordinates of k are in the reciprocal axes of the conventional cell.", "The remaining notes are on the crystal's structure and ground state.", "r²SCAN puts Cu's and Ag's filled d levels too high, so such a compound's gap is typically 1 to 2 eV too narrow, and can close."], "caution": "Some of these results are doubtful; see the notes after them.", "values": {"electron_mass_mₑ": 5.7, "electron_masses_by_direction_mₑ": {"along b": 3.5, "along c": 4.4, "along a": "over 50"}, "electron_density_of_states_mass_mₑ": 8.6, "effective_density_of_conduction_states_at_300_K_per_cm3": 6.4e+20, "conduction_bottom_at": "zone-boundary point k = (0, 1, 0.5)", "distance_to_the_next_conduction_band_eV": 0.9, "hole_mass_mₑ": 2.2, "hole_masses_by_direction_mₑ": {"along a": 0.96, "along c": 3.3, "along b": "over 50"}, "hole_density_of_states_mass_mₑ": 7.0, "effective_density_of_valence_states_at_300_K_per_cm3": 4.6e+20, "valence_top_at": "Γ", "distance_to_the_next_valence_band_eV": 0.21}, "structure": {"cell": {"a": 7.465, "b": 7.607, "c": 3.11}, "sites": [["Ag", "2a", 0, 0, 0], ["Rh", "2c", 0.5, 0, 0.5], ["F", "4h", 0.2357, 0, 0.5], ["F", "4i", 0, 0.3319, 0]], "relaxed_in": "r²SCAN", "starting_structure": "a calculated one, made by putting other elements into a structure from the Materials Project or the Crystallography Open Database and relaxing it with the learned potential PET-OMat"}, "ground_state": {"method": "r²SCAN", "program": "dft", "energy_above_hull_meV_per_atom": 54, "magnetic_order": "none"}, "notes_on_the_results": {"notes": ["Electrons, whose edge lies at the zone-boundary point k = (0, 1, 0.5): 3.47 mₑ along b, 4.39 along c and 130 along a, with a harmonic mean of 5.72. Their density-of-states mass, with all bands and valleys, is 8.62 mₑ. At the edge's own wavevector, the next band lies 1.20 eV higher. Among the states within 0.1 eV of the edge, that vertical distance falls to about 0.90 eV.", "Holes, whose edge lies at Γ: 0.96 mₑ along a, 3.26 along c and 2900 along b, with a harmonic mean of 2.23. Their density-of-states mass, with all bands and valleys, is 6.99 mₑ. At the edge's own wavevector, the next band lies 0.27 eV lower. Among the states within 0.1 eV of the edge, that vertical distance falls to about 0.21 eV.", "The gap of these bands, 1.15 eV, is well under HSE06's with spin–orbit coupling, 2.76, but HSE06 can overstate the gaps of such compounds, so either may be the nearer.", "The remaining notes are on the crystal's structure and ground state.", "Another structure of this formula, one built by analogy with a form of LiCoF₄, in space group P2_1/c, lies 49 meV per atom below the crystal."], "on_the_method": {"known_error": "We have no test on bands as narrow as its electrons', whose masses depend strongly on the functional, and whose real carriers often hop as small polarons."}}, "run_times": {"this_property": ["r²SCAN single point with band energies, 5 runs (6 atoms, 90 k-points): from 5 s (bands at 105 k-points) to 10 s (bands at 320 k-points) on 4 vCPUs (AMD EPYC), summing to 38 s.", "BoltzTraP2, band interpolation and Boltzmann transport (6 atoms, 3 bands, 610 irreducible k-points): 8 s on 4 vCPUs (AMD EPYC).", "Together these used 3.1 vCPU-minutes."]}}